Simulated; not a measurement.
{"material": "Pnma Ru₂Si(001) on Pm-3m YPt₃(100)", "family": "joints between two conductors", "design": {"substrate": "YPt3", "film": "Ru2Si", "fit": 1}, "method": "One abrupt interface between two stoichiometric slabs in vacuum, at 0 K, with the film strained to the substrate. Indices are on the axes of each space group's standard setting. Each crystal was relaxed beforehand in r²SCAN+rVV10 in VASP. The learned potential PET-MAD ranked its faces and endings, and with D3 chose the arrangement, and but for magnetic metals and some other magnets set the film's thinning and inner displacements and each slab's far face, which DFT holds as they are. r²SCAN+rVV10 in our DFT code (PAW, 480 eV, dipole correction) relaxed up to 6 Å on each side of the interface, and the same atoms of each slab alone, for up to three pairs of endings. The values are those of the pair with the highest work of separation less the cost of its two cuts, which is the potential's less what the bare slabs gain in DFT.", "check_against_measurements": {"summary": "The works were compared with published values for 30 pairs. The 6 pairs of solid elements, whose values rest on estimated surface energies, were 0.27 J/m² off (root mean square), but the 24 of a metal on a carbide, nitride or boride, mostly measured as liquid drops and then raised by 28% (the median by which the solid metals' calculated surface energies exceed their liquids' measured surface tensions), were 1.3 J/m² too high on average, and their differences hardly beat predicting none (1.15 against 1.26 J/m²). The work functions of 41 faces, nearly all of elements, were 0.31 eV off, and 0.11 eV too low on average. Works between other compounds, and the distance, are unchecked. About a fifth of the library was added after this comparison: most of its magnets, ordered alloys and semimetals, every crystal of over 24 atoms, and those with Pr, Nd or a noble gas.", "properties": {"work of separation": {"bar": "missed, with an error in a change of 1.18 J/m², against a bar of 0.45 and 1.44 for predicting no change", "least_change_taken_as_resolved": "1.45 J/m²"}, "contact potential": {"bar": "missed, with an error in a change of 0.41 eV, against a bar of 0.30 and 0.82 for predicting no change", "least_change_taken_as_resolved": "0.45 eV"}}}, "warnings": ["Nothing tests how far the two crystals would react in time, or whether this interface could be grown. Other faces, endings or oxygen contents can give very different values."], "substrate": {"formula": "YPt3", "space_group": "Pm-3m", "lattice_lengths_A": [4.088, 4.088, 4.088], "face": "(100)", "cells_in_the_ending": 1, "outer_planes_before_relaxing": "Pt₂, YPt at 2.0 Å", "on_the_relaxed_bare_face": "each element's outermost atom lies at a depth of 0.0 Å for Pt and 1.9 Å for Y", "bare_work_function_eV": 5.37}, "film": {"formula": "Ru2Si", "space_group": "Pnma", "lattice_lengths_A": [5.26, 4.004, 7.383], "face": "(001)", "cells_in_the_ending": 1, "outer_planes_before_relaxing": "RuSi, Ru at 1.1 Å, Ru at 1.6 Å, RuSi at 2.6 Å", "on_the_relaxed_bare_face": "each element's outermost atom lies at a depth of 0.0 Å for Ru and 0.1 Å for Si", "note": "The lattice lengths are the unstrained crystal's, and the bare levels the strained film's.", "bare_work_function_eV": 4.66}, "fit": "3 cells of Ru₂Si(001) on 4 of YPt₃(100), with [010] along [010], in 66.9 Å² and 120 atoms; the film is strained by +3.6% and +2.1% in the plane and −2.7% along its normal", "values": {"work_of_separation_J_per_m2": 3.96, "shortest_distance_across_A": 2.28, "contact_potential_eV": -0.7}, "standard_errors": {}, "definitions": {"work_of_separation_J_per_m2": "The energy to part the interface into two relaxed slabs, with the film still strained.", "shortest_distance_across_A": "The shortest distance between an atom of the substrate and one of the film.", "contact_potential_eV": "The film's work function less the substrate's, on the bare faces that join."}, "search": ["the learned potential PET-MAD, with D3's dispersion, relaxed 32 placings of 2 pairs of endings, and has a work of separation of 4.29 J/m² for this one", "YPt₃ ends, before relaxing and in one cell of its face, in Pt₂, YPt at 2.0 Å", "Ru₂Si ends, before relaxing and in one cell of its face, in RuSi, Ru at 1.1 Å, Ru at 1.6 Å, RuSi at 2.6 Å"], "other_endings": ["in the same DFT with YPt₃ ending in YPt, Pt₂ at 2.0 Å, which ranks 0.27 J/m² behind: contact potential +0.65 eV and work of separation 3.66 J/m², with a bare work function of 4.02 eV for YPt₃ and Si–Pt nearest across (its joined cell's furthest atom, of Ru, moved 0.91 Å)"], "bonding": "shortest distance across 2.28 Å (Si–Pt, the film's atom first); contacts within 1.17 times their covalent radii and 0.7 Å of both atoms' shortest: Si–Pt 12.0 per nm² at 2.28–2.88 Å, Ru–Pt 22.4 per nm² at 2.41–3.02 Å", "structure": {"cell_A": [[4.088, 0.0, 0.0], [0.0, 16.353, 0.0], [0.0, 0.0, 38.4]], "symbols": "Y Pt Pt Pt Y Pt Pt Pt Y Pt Pt Pt Y Pt Pt Pt Y Pt Pt Pt Y Pt Pt Pt Y Pt Pt Pt Y Pt Pt Pt Y Pt Pt Pt Y Pt Pt Pt Y Pt Pt Pt Y Pt Pt Pt Ru Si Ru Ru Si Ru Ru Si Ru Ru Si Ru Ru Si Ru Ru Si Ru Ru Si Ru Ru Si Ru Ru Si Ru Ru Si Ru Ru Si Ru Ru Si Ru Ru Si Ru Ru Si Ru Ru Si Ru Ru Si Ru Ru Si Ru Ru Si Ru Ru Si Ru Ru Si Ru Ru Si Ru Ru Si Ru Ru Si Ru Ru Si Ru", "substrate_atoms": 48, "positions_from_the_learned_potential_A": [[4.09, 0.0, 6.66], [2.04, 2.05, 6.97], [0.0, 2.05, 8.85], [2.04, 0.0, 8.85], [4.09, 0.0, 10.91], [2.04, 2.05, 10.94], [0.02, 2.01, 12.96], [2.08, 16.33, 13.0], [0.08, 16.32, 15.11], [2.09, 2.05, 14.92], [0.15, 2.18, 17.25], [2.22, 0.33, 17.06], [4.09, 4.09, 6.66], [2.04, 6.13, 6.97], [0.0, 6.13, 8.85], [2.04, 4.09, 8.85], [4.09, 4.09, 10.91], [2.04, 6.13, 10.94], [4.09, 6.13, 12.95], [2.06, 4.09, 12.94], [0.04, 4.09, 14.97], [2.03, 6.13, 14.99], [3.95, 6.12, 17.08], [2.14, 3.99, 17.03], [4.09, 8.18, 6.66], [2.04, 10.22, 6.97], [0.0, 10.22, 8.85], [2.04, 8.18, 8.85], [4.09, 8.18, 10.91], [2.04, 10.22, 10.94], [4.07, 10.23, 12.94], [2.02, 8.17, 12.93], [4.04, 8.17, 14.97], [2.0, 10.21, 14.92], [3.91, 10.21, 17.09], [1.93, 8.17, 16.97], [4.09, 12.27, 6.66], [2.04, 14.31, 6.97], [0.0, 14.31, 8.85], [2.04, 12.27, 8.85], [4.09, 12.26, 10.91], [2.04, 14.31, 10.94], [0.03, 14.33, 12.98], [2.03, 12.29, 12.96], [4.05, 12.3, 15.0], [2.08, 14.33, 15.11], [3.68, 14.2, 17.62], [1.94, 12.15, 16.92], [3.77, 13.02, 31.74], [3.76, 15.53, 31.64], [1.73, 11.89, 31.05], [1.72, 14.72, 30.54], [3.77, 13.49, 29.52], [3.77, 0.1, 29.41], [1.72, 12.74, 28.51], [1.73, 15.73, 28.29], [3.77, 14.55, 27.42], [3.77, 0.91, 26.84], [1.73, 13.04, 26.04], [1.72, 15.46, 25.86], [3.77, 13.75, 24.86], [3.77, 16.18, 24.67], [1.73, 11.95, 23.87], [1.73, 14.69, 23.23], [3.76, 13.4, 22.52], [3.77, 0.35, 22.3], [1.7, 12.72, 21.26], [1.71, 15.97, 21.26], [3.69, 14.6, 20.47], [3.79, 0.81, 19.66], [1.57, 13.12, 18.95], [1.65, 15.39, 19.05], [3.77, 7.57, 31.74], [3.76, 10.08, 31.64], [1.73, 6.43, 31.05], [1.72, 9.27, 30.54], [3.77, 8.04, 29.52], [3.77, 11.0, 29.41], [1.72, 7.29, 28.51], [1.73, 10.28, 28.29], [3.77, 9.1, 27.42], [3.77, 11.81, 26.84], [1.73, 7.59, 26.04], [1.72, 10.01, 25.86], [3.77, 8.3, 24.86], [3.77, 10.73, 24.67], [1.73, 6.5, 23.87], [1.73, 9.21, 23.27], [3.79, 7.93, 22.5], [3.76, 11.04, 22.26], [1.76, 7.17, 21.38], [1.72, 10.31, 21.18], [3.79, 9.11, 20.31], [3.73, 11.81, 19.64], [1.72, 8.04, 19.24], [1.78, 10.32, 18.83], [3.77, 2.12, 31.74], [3.76, 4.63, 31.64], [1.73, 0.98, 31.05], [1.72, 3.82, 30.54], [3.77, 2.59, 29.52], [3.77, 5.55, 29.41], [1.72, 1.84, 28.51], [1.73, 4.82, 28.29], [3.77, 3.64, 27.42], [3.77, 6.36, 26.84], [1.73, 2.14, 26.04], [1.72, 4.56, 25.86], [3.77, 2.85, 24.86], [3.77, 5.28, 24.67], [1.73, 1.05, 23.87], [1.73, 3.77, 23.29], [3.77, 2.81, 22.27], [3.79, 5.44, 22.19], [1.72, 1.99, 21.14], [1.75, 4.62, 21.05], [3.77, 3.67, 19.95], [3.81, 6.54, 19.77], [2.03, 2.2, 18.73], [1.79, 5.61, 18.89]], "relaxed_positions_A": [[4.09, 0.0, 6.66], [2.04, 2.05, 6.97], [0.0, 2.05, 8.85], [2.04, 0.0, 8.85], [4.09, 0.0, 10.91], [2.04, 2.05, 10.94], [0.0, 2.04, 12.93], [2.05, 16.33, 12.94], [0.02, 16.34, 14.97], [2.05, 2.08, 14.86], [0.04, 2.12, 17.26], [2.09, 0.23, 16.83], [4.09, 4.09, 6.66], [2.04, 6.13, 6.97], [0.0, 6.13, 8.85], [2.04, 4.09, 8.85], [4.09, 4.09, 10.91], [2.04, 6.13, 10.94], [4.08, 6.15, 12.97], [2.04, 4.12, 12.94], [0.0, 4.1, 14.96], [2.02, 6.14, 15.03], [4.01, 6.06, 17.13], [2.06, 3.95, 16.96], [4.09, 8.18, 6.66], [2.04, 10.22, 6.97], [0.0, 10.22, 8.85], [2.04, 8.18, 8.85], [4.09, 8.18, 10.91], [2.04, 10.22, 10.94], [4.07, 10.24, 12.98], [2.03, 8.18, 12.96], [4.06, 8.17, 15.02], [2.01, 10.22, 15.01], [4.0, 10.29, 17.14], [1.99, 8.18, 16.99], [4.09, 12.27, 6.66], [2.04, 14.31, 6.97], [0.0, 14.31, 8.85], [2.04, 12.27, 8.85], [4.09, 12.26, 10.91], [2.04, 14.31, 10.94], [0.0, 14.3, 12.98], [2.03, 12.27, 12.99], [4.06, 12.3, 15.05], [2.05, 14.33, 15.08], [3.94, 14.34, 17.43], [1.99, 12.23, 17.05], [3.91, 12.8, 31.76], [3.9, 15.31, 31.66], [1.87, 11.66, 31.08], [1.86, 14.5, 30.57], [3.91, 13.27, 29.54], [3.91, -0.13, 29.44], [1.86, 12.51, 28.54], [1.87, 15.5, 28.32], [3.91, 14.32, 27.45], [3.91, 0.69, 26.87], [1.87, 12.82, 26.07], [1.86, 15.24, 25.88], [3.91, 13.53, 24.89], [3.91, 15.96, 24.7], [1.87, 11.73, 23.9], [1.86, 14.45, 23.33], [3.91, 13.29, 22.46], [3.91, 0.07, 22.3], [1.86, 12.56, 21.27], [1.86, 15.64, 21.34], [3.88, 14.39, 20.28], [3.92, 0.66, 19.68], [1.8, 13.31, 19.05], [1.84, 15.63, 19.03], [3.91, 7.34, 31.76], [3.9, 9.86, 31.66], [1.87, 6.21, 31.08], [1.86, 9.05, 30.57], [3.91, 7.82, 29.54], [3.91, 10.78, 29.44], [1.86, 7.06, 28.54], [1.87, 10.05, 28.32], [3.91, 8.87, 27.45], [3.91, 11.59, 26.87], [1.87, 7.37, 26.07], [1.86, 9.79, 25.88], [3.91, 8.08, 24.89], [3.91, 10.5, 24.7], [1.87, 6.28, 23.9], [1.87, 8.99, 23.28], [3.92, 7.66, 22.55], [3.91, 10.91, 22.28], [1.89, 6.94, 21.39], [1.87, 10.17, 21.22], [3.93, 8.88, 20.43], [3.92, 11.68, 19.62], [1.88, 7.91, 19.27], [1.91, 10.23, 18.88], [3.91, 1.89, 31.76], [3.9, 4.41, 31.66], [1.87, 0.76, 31.08], [1.86, 3.6, 30.57], [3.91, 2.37, 29.54], [3.91, 5.33, 29.44], [1.86, 1.61, 28.54], [1.87, 4.6, 28.32], [3.91, 3.42, 27.45], [3.91, 6.14, 26.87], [1.87, 1.92, 26.07], [1.86, 4.34, 25.88], [3.91, 2.63, 24.89], [3.91, 5.05, 24.7], [1.87, 0.83, 23.9], [1.87, 3.52, 23.29], [3.91, 2.55, 22.28], [3.92, 5.21, 22.19], [1.86, 1.75, 21.14], [1.87, 4.38, 21.04], [3.9, 3.48, 19.95], [3.94, 6.43, 19.8], [2.03, 2.05, 18.67], [1.91, 5.42, 18.9]], "largest_force_eV_per_A": 0.047}, "run_times": ["structure search with the learned potential PET-MAD and D3 (120 atoms): 272 s on 16 vCPUs (AMD EPYC).", "r²SCAN+rVV10 relaxation of a slab in our DFT code, 5 runs (48 to 120 atoms): 55 to 1,765 s each on 16 vCPUs (Intel Xeon).", "r²SCAN+rVV10 single point of a slab in our DFT code, 5 runs (48 to 120 atoms): 32 to 289 s each on 16 vCPUs (Intel Xeon)."]}